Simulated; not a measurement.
{"formula": "Ru2FeSi", "space_group": "Fm-3m", "property": "plasma frequency and Fermi velocity", "method": {"name": "r²SCAN", "program": "The DFT code and BoltzTraP2 26.3.1", "known_error": "In our tests on 28 metals, its plasma frequencies missed the measured ones by 13% in the median and were mostly too high, most of all in the magnets Fe and FeSn, at 1.7 and 2.6 times the measured."}, "notes": ["BoltzTraP2 interpolated the bands from 145 irreducible k-points. The sums over the Fermi surface are at 300 K, without spin–orbit coupling. The plasma frequency is Drude's, unscreened. All electrons are taken to have one mean free path λ, which isn't calculated. Correlations that make electrons heavier are left out.", "These are the figures of the magnetic order that is given, and can change much with that order.", "The remaining notes are on the crystal's structure and ground state.", "r²SCAN can give a metal moments that are too large, or that the real one lacks, and can choose the wrong order."], "structure": {"cell": {"a": 5.872}, "sites": [["Ru", "8c", 0.25, 0.25, 0.25], ["Fe", "4a", 0, 0, 0], ["Si", "4b", 0.5, 0.5, 0.5]], "relaxed_in": "r²SCAN", "starting_structure": "a calculated one from the Materials Project"}, "values": {"plasma_frequency_eV": 4.6, "rms_fermi_velocity_1e5_m_per_s": 4.33, "resistivity_times_mean_free_path_1e-16_ohm_m2": 11.8, "spin_polarisation_of_current_percent": 81}, "ground_state": {"method": "r²SCAN", "program": "dft", "energy_above_hull_meV_per_atom": 0, "magnetic_order": "ferromagnetic"}, "notes_on_the_results": {"notes": ["The mean plasma frequency is 4.37 eV for the majority spin and 1.43 eV for the minority spin, which add in squares. In these sums the two spins have 0.49 and 0.05 states per eV and atom, with root-mean-square velocities of 4.33 and 4.33 × 10⁵ m/s. With one relaxation time, the current's spin polarisation is 81%, in favour of the majority spin."]}, "run_times": {"this_property": ["r²SCAN single point with band energies, 3 runs (4 atoms, 16×16×16 k-mesh, spin-polarised): from 19 s (bands at 145 k-points) to 35 s (bands at 320 k-points) on 4 vCPUs, summing to 80 s.", "BoltzTraP2, band interpolation and Boltzmann transport, 2 runs (4 atoms, 10 bands): 17 s (145 irreducible k-points) and 19 s (56 irreducible k-points) on 4 vCPUs (Intel Xeon).", "Together these used 7.7 vCPU-minutes."]}}